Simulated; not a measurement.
{"formula": "Sr4Co3C5", "space_group": "P-1", "property": "orbital make-up of the electronic states", "method": {"name": "r²SCAN, with Löwdin's projections of the states", "program": "our DFT code", "known_error": "In our tests on 61 crystals, our DFT code and VASP agreed within 0.05 eV on a centre and 1 point on a share nine times in ten, but another choice of orbitals often changes a share by 10 to 60% of itself, and typically moves a centre by 0.1 eV, or by 0.3 for an early metal's d and 0.7 for a metal's p."}, "notes": ["Our DFT code projects the states on free atoms' orbitals, made orthogonal by Löwdin's method, and our own script averages over energy, so counts and shares are approximate.", "A shell's centre is the mean energy of the middle 80% of its filled states, over all its element's atoms, and its marks are the means around their 10% and 90% points. Its count includes its share of the bonds, so a formally empty shell has one too.", "Energies are from the valence-band top, and states are counted down to −12 eV, or −17 for C 2p. A shell may have gaps between its marks, so its centre is a mean and needn't be a level. Weight in a distant band can pull a mark far out, and the centre too.", "The shares of the highest filled and the lowest empty state are means over any states that are degenerate with them. Those within 0.3 eV can differ, since a flatter band nearby can outweigh that state.", "The rest of the states lies in shells that aren't named, such as most elements' outer s, or in no orbital, as between the atoms. Most metals' empty p shells aren't projected on, so their neighbours' counts and shares take in part of that weight.", "The empty d shell of Sr is projected on for the shares, and not for the counts.", "The d shell of Sr is wide enough to take in part of the neighbours' states, so its weight in the filled states can be too high.", "The remaining notes are on the crystal's structure and ground state.", "r²SCAN puts the magnetic metals Cr, Fe and Co too low in energy beside many of their compounds, so one that has been made can seem unstable, most of all where that element is among its competing phases.", "r²SCAN can choose the wrong magnetic order, or give one to a crystal that really has none."], "caution": "The crystal's structure or ground state is in some doubt; see the notes after the results.", "structure": {"cell": {"a": 3.86, "b": 5.971, "c": 10.243, "alpha": 99.72, "beta": 99.04, "gamma": 107.83}, "sites": [["Sr", "2i", 0.3126, 0.2027, 0.4004], ["Sr", "2i", 0.4331, 0.6702, 0.1616], ["Co", "1a", 0, 0, 0], ["Co", "2i", 0.2615, 0.7721, 0.8425], ["C", "1d", 0.5, 0, 0], ["C", "2i", 0.0507, 0.7051, 0.3846], ["C", "2i", 0.0901, 0.5055, 0.699]], "relaxed_in": "r²SCAN", "starting_structure": "a calculated one, made by putting other elements into a structure from the Materials Project or the Crystallography Open Database and relaxing it with the learned potential PET-OMat"}, "values": {"filled_shells": {"Co 3d": {"electrons_per_atom": 7.8, "centre_eV": -2.14, "lower_mark_eV": -4.4, "upper_mark_eV": -0.8}, "C 2p": {"electrons_per_atom": 3.5, "centre_eV": -4.49, "lower_mark_eV": -8.4, "upper_mark_eV": -1.7}}, "shares_within_0.3_eV_of_the_valence_band_top_percent": {"Co 3d": 31, "Sr 4d": 28, "C 2p": 17, "the rest": 24}, "shares_within_0.3_eV_of_the_conduction_band_bottom_percent": {"Co 3d": 44, "Sr 4d": 28, "C 2p": 17, "the rest": 11}, "shares_of_the_highest_filled_state_percent": {"Sr 4d": 36, "C 2p": 22, "Co 3d": 11, "the rest": 32}, "shares_of_the_lowest_empty_state_percent": {"Co 3d": 41, "Sr 4d": 30, "C 2p": 17, "the rest": 12}}, "ground_state": {"method": "r²SCAN", "program": "our DFT code", "energy_above_hull_meV_per_atom": 57, "magnetic_order": "antiferromagnetic"}, "notes_on_the_results": {"notes": ["The remaining notes are on the crystal's structure and ground state.", "The crystal's relaxation began in space group C2/m with 12 atoms in the primitive cell, and didn't keep that symmetry.", "Against the structure on which the magnetic orders were first compared, the lowest one's relaxation strains the crystal by up to 2.2% and shifts atoms by up to 0.18 Å.", "Calculated moments can open a gap as narrow as this crystal's in one that is really a metal, as r²SCAN's do in TaSe₂, though a real gap may also be wider."]}, "run_times": {"this_property": ["Our DFT code, r²SCAN single point with density of states, 2 runs (24 atoms, 90 k-points, 480-point k-mesh for the density of states, spin-polarised): 7.7 to 9.0 min each on 16 vCPUs (Intel Xeon).", "Of these, the runs added for the analysis of the shells (methods run: r²SCAN) used 2.4 vCPU-hours.", "Of these, the runs added for the analysis of the band edges (methods run: r²SCAN) used 2.1 vCPU-hours.", "A calculation may also rest on runs that weren't added for it."]}}